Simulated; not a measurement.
{"formula": "Zr3Ag", "space_group": "Imm2", "property": "Bader charges", "method": {"name": "r²SCAN, with Bader's analysis of the density", "program": "our DFT code", "known_error": "In our tests on over 100 crystals, our DFT code's and VASP's mean charges of an element differed by 0.01 e in the median, and by about 0.3 e at most, in perchlorates, where our DFT code's match a calculation with all the electrons."}, "notes": ["Sites are numbered by element in the order of the structure's list, and are given only where an element's atoms differ by 0.05 e or more.", "A Bader charge is not an oxidation state: in a salt it's usually smaller, and in an alloy it also counts how the atoms share the space.", "Our own script averages the atoms' charges, and gives any maximum of the density on a bond between two like atoms of a non-metal or metalloid to those atoms.", "Electrons between the atoms, as in an electride, count as an atom's unless the density has a maximum there."], "structure": {"cell": {"a": 3.205, "b": 9.969, "c": 5.422}, "sites": [["Zr", "2a", 0, 0, 0], ["Zr", "4d", 0, 0.2281, 0.3937], ["Ag", "2b", 0, 0.5, 0.0484]], "relaxed_in": "r²SCAN", "starting_structure": "a calculated one from the Alexandria database"}, "values": {"mean_charges_e": {"Zr": 0.48, "Ag": -1.43}, "charges_of_unlike_sites_e": {"Zr1": 0.63, "Zr2": 0.4}, "mean_basin_volumes_Å3": {"Zr": 20.7, "Ag": 24.6}}, "ground_state": {"method": "r²SCAN", "program": "our DFT code", "energy_above_hull_meV_per_atom": 89, "magnetic_order": "none"}, "notes_on_the_results": {"notes": ["The remaining notes are on the crystal's structure and ground state.", "Another structure of this formula, one built by analogy with a form of Zr₃Au, in space group Pm-3n, lies 24 meV per atom below the crystal."]}, "run_times": {"this_property": ["Our DFT code, r²SCAN single point with Bader charges (4 atoms, 3,000 k-points): 55 s on 4 vCPUs (AMD EPYC)."]}}